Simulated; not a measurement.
{"formula": "ScHfNi2Sb2", "space_group": "I-42d", "property": "optical response and colour of a metal", "method": {"name": "r²SCAN", "program": "dft", "known_error": "In our tests on 21 metals, its reflectance near 633 nm missed the measured one by 4 percentage points in the median, but by 19 to 28 in copper, TiN and AuAl₂, and in an earlier test by 38 in VN."}, "notes": ["The spectrum is that of independent particles, without local fields or spin–orbit coupling. The free electrons' damping isn't calculated, but taken as 0.1 eV. The transitions between bands are smeared by 0.1 eV, and their lifetimes, which would smooth peaks and dips, are left out.", "A reflectance is a flat surface's at normal incidence, and the colour is that of its mirror reflection in daylight. They and ε are means over polarisations. The film is free-standing and has that mean ε, and the sunlight is AM1.5G. The sphere is far smaller than the wavelength, and a value for a range is a mean over photon energy.", "The lowest plasmon is taken as the first energy at which ε₁ rises through zero with an ε₂ under 2, or under 5 if that zero is sharp. The strongest peak of energy loss can lie far higher."], "values": {"unscreened_plasma_energy_of_free_electrons_eV": 3.67, "least_unscreened_plasma_energy_over_polarisations_eV": 3.48, "polarisation_of_plasmon_and_onset": "none, as they are those of the mean ε", "lowest_plasmon_eV": 0.91, "interband_onset_eV": null, "width_of_clear_window_above_plasmon_eV": 0.16, "reflectance_percent": {"450 nm": 44, "550 nm": 44, "633 nm": 41, "650 nm": 41}, "permittivity_at_633_nm": {"ε1": 16, "ε2": 10}, "interband_ε2": {"0.5 eV": 2.0, "0.75 eV": 0.75, "1 eV": 0.79, "1.25 eV": 1.8, "1.5 eV": 3.9, "2 eV": 11, "3 eV": 15, "5 eV": 13}, "colour_CIELAB": {"L*": 72, "a*": -2, "b*": -1, "C*": 3}, "sunlight_absorbed_by_an_opaque_piece_percent": 58, "daylight_through_a_10_nm_film_percent": 28, "width_of_hyperbolic_range_eV": 0.0, "absorption_of_a_small_sphere_in_water_um2_per_um3": {"400 to 700 nm": 8.1, "700 to 1350 nm": 2.8}, "mean_interband_ε2_from_800_to_2500_nm": 1.6}, "structure": {"cell": {"a": 6.073, "c": 12.15}, "sites": [["Sc", "4a", 0, 0, 0], ["Hf", "4b", 0, 0, 0.5], ["Ni", "8d", 0.2581, 0.25, 0.125], ["Sb", "8c", 0, 0, 0.2479]], "relaxed_in": "r²SCAN", "starting_structure": "a guess, made by putting other elements into another crystal's structure, and relaxing or resizing it with learned potentials"}, "ground_state": {"method": "r²SCAN", "program": "dft", "energy_above_hull_meV_per_atom": 14, "magnetic_order": "none"}, "notes_on_the_results": {"notes": ["The free electrons' plasma energy is 3.67 eV (3.8 across c and 3.5 along c). With the transitions between bands, the lowest plasmon lies at 0.91 eV, where the mean ε₁ rises through zero and ε₂, with the free electrons' part, is 2.4. With such a loss a zero counts only if its width is under a fifth of its energy, and this one's width is 0.11 eV, which depends on the assumed damping.", "Up to 8 eV, the mean ε₂ of the transitions between bands has local peaks of 17 at 3.6 eV and 15 at 4.5 eV. It is already over 1 at 0.3 eV, the lowest energy that is looked at, so no onset is given. But it falls under 1 higher up. Counting only energies below 5 eV, it stays there longest from 0.65 eV, and that stretch ends at 1.08 eV. It stays under 1 from the plasmon up to 1.08 eV, which is a clear window of 0.16 eV.", "Between 0.5 and 5 eV, a small sphere of it in water absorbs with its most prominent peak at 0.84 eV, where its cross-section for each volume is 31 μm² per μm³ and ε is −3.4 + 2.9i. The sphere's plasmon needs ε₁ near −3.5 and a small ε₂."]}, "run_times": {"this_property": ["r²SCAN single point with independent-particle optics (12 atoms, 245 k-points, 212 bands, k·p interpolation between the k-points): 3.9 min on 4 vCPUs (AMD EPYC)."]}}